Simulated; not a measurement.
{"formula": "MnF2", "space_group": "P4_2/mnm", "property": "sound speeds, the Debye temperature, and rough estimates of the thermal conductivity", "method": {"name": "Christoffel's equation for sound, starting from the crystal as relaxed in rev-vdW-DF2", "program": "VASP 6.6.1", "run_in": "rev-vdW-DF2", "by_quantity": ["Debye temperature, longitudinal speed of sound, transverse speed of sound: rev-vdW-DF2, from the elastic constants"], "in_general": "The elastic constants, from strained cells in the ground state's own method, give the speeds and the Debye temperature. Cahill's model gives the conductivity of a glass, and Slack's formula a rough one for the crystal, with no scattering calculated and the anharmonicity guessed from Poisson's ratio. In our test on 51 measured crystals, with r²SCAN's elastic constants, Slack's was typically off by a factor of 2.6, either way. The ground state's own program gives the stresses. Our own scripts fit the elastic constants to them, and apply the published formulas."}, "values": {"longitudinal_sound_speed_of_a_polycrystal_in_km/s": 5.67, "shear_sound_speed_of_a_polycrystal_in_km/s": 2.62, "Debye_mean_of_the_sound_speeds_in_km/s": 2.87, "highest_sound_speed_in_any_direction_in_km/s": 6.36, "lowest_sound_speed_in_any_direction_in_km/s": 1.55, "acoustic_impedance_of_a_polycrystal_in_MRayl": 22.2, "Debye_temperature_from_the_elastic_constants_in_K": 361, "least_lattice_thermal_conductivity_at_300_K_by_Cahill's_model_in_W/(m_K)": 0.95, "lattice_thermal_conductivity_at_300_K_by_Slack's_formula_in_W/(m_K)": 2.0}, "structure": {"cell": {"a": 4.888, "c": 3.307}, "sites": [["Mn", "2a", 0, 0, 0], ["F", "4f", 0.3033, 0.3033, 0]], "relaxed_in": "rev-vdW-DF2", "starting_structure": "a measured one from the Crystallography Open Database"}, "notes_on_the_results": {"notes": ["Sound, from the elastic constants by VASP's rev-vdW-DF2: in a polycrystal 5.67 km/s lengthwise and 2.62 in shear, from a bulk modulus of 89.8 GPa, a shear modulus of 26.9 GPa and a density of 3.91 g/cm³. Its acoustic impedance is 22.2 MRayl.", "The three waves' speeds in km/s are 5.10, 4.10 and 2.57 along a; 6.31, 2.57 and 2.57 along c. Over all directions they range from 1.55 to 6.36.", "Debye temperature: 361 K, from a mean speed of 2.87 km/s, which is over the single crystal's directions and weights the slowest waves most.", "Cahill's model gives 0.95 W/(m K) at 300 K for the conductivity that its lattice would have as a glass, which is roughly the least that it could have.", "Slack's formula gives 2 W/(m K) at 300 K, for 6 atoms in the primitive cell and a Grüneisen parameter of 2.25, which is only guessed from Poisson's ratio, 0.36. No scattering of phonons was calculated."]}, "run_times": {"this_calculation": ["The learned potential PET-OMat, finite-difference Hessian to precondition DFT's relaxation, 5 runs (6 atoms): 9 to 15 s each on 4 vCPUs (AMD EPYC), summing to 62 s.", "VASP, rev-vdW-DF2 relaxation in a fixed cell for the elastic constants, 5 runs (6 atoms, 216 k-points, spin-polarised, 3 steps): 84 s to 4.5 min each on 16 vCPUs, summing to 14 min.", "Together these used 3.8 vCPU-hours."]}}